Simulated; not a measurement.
{"property": "core-level binding energies and their shifts (XPS)", "surface": "Ir(111), with a quarter layer of O in fcc hollows (2×2)", "species": "Br2 (bromine), adsorbed whole. 1 of its Br is bonded to 1 Ir of the surface.", "structure_from": "r²SCAN+rVV10 in our DFT code relaxed it, after a search with a learned potential. It's the lowest structure found in which the adsorbate stays whole, but the search also met a lower product of a reaction. In that functional it lies at -1.31 eV from the clean slab and the free adsorbate.", "series": ["Core levels after adsorption of the halogens on Ir(111), with a quarter layer of O in fcc hollows (2×2), changing the halogen"], "slab": "The slab was cut from the bulk crystal, with 4 atomic layers. The lowest 2 are held at the bulk's places. Here its cell has 64 Ir, 4 O and 2 Br in all, on 1.02 nm², which makes 0.98 of the added species per nm².", "definition": "A binding energy is the energy that takes one electron out of that atom's core shell, with the other electrons relaxed and the nuclei held, as in the main line of an X-ray photoelectron spectrum (XPS). It counts from the Fermi level. For a shift from a gas, the clean face's work function is added. A shift is this line less the other, so that a positive one is a higher binding energy. Its initial-state part is the change in the depth of the shell's Kohn–Sham level without a hole, and its final-state part is the rest, which is negative where the hole is better screened. Satellites, multiplets and vibrations are left out.", "method": "Plane-wave PAW DFT in VASP 6.6.1, in r²SCAN, RPBE and PBEsol, all on that one structure, with a cutoff of 450 eV, real-space projectors, Gaussian smearing of 0.15 eV, a shifted 3×3 mesh, and the Coulomb kernel cut off across the vacuum. The PAW files are Ir, O and Br_GW. Each energy is the difference of two self-consistent total energies, with and without the hole (ΔSCF). The hole is spherical and has no spin, and the rest of the core is frozen. The runs have no spin. The electron goes to the Fermi level. Our own classical correction, for a charge and its mirror image with the calculated dipole, takes out the repulsion of the hole's periodic images. Charges are Bader's, from critic2, and count the hole's own. They're only a rough guide to a shift, since a hole makes its atom's basin swell, and the border between two atoms of one element moves easily. So a species' gain of Bader electrons overstates what the hole draws from the slab, most of all where its atom is bonded to the surface. A bond here is a distance within about 0.4 Å of the sum of two covalent radii.", "scale": "The calculation gives only differences, so each functional is made to match one measured line of each element, which no shift depends on: Br 3d5/2 at 77.36 eV in HBr gas (as given by Beach, 1985); Ir 4f7/2 at 60.8 eV from the Fermi level in iridium (as given by the X-Ray Data Booklet).", "known_errors": "Our lab check was on faces of metals, clean and with atoms or small molecules. r²SCAN missed 19 measured shifts of the substrate's own top atoms by 0.07 eV on average, or 20% of their mean size (RPBE by 0.06 eV and PBEsol by 0.06 eV), and by 0.1 at most, and had the right sign in 15 of the 15 of 0.2 eV or more. It missed 34 binding energies by 0.20 eV on average, or 0.05% (RPBE by 0.26 eV and PBEsol by 0.27 eV), and by 0.7 at most. In a change of those from one species or surface to another it missed by 0.29 eV, or 23% of the changes' mean size. That met our own marks. On the molecules by which we chose the PAW files, r²SCAN's shifts differed on average from those of all-electron PySCF, whose whole core relaxes, by 0.08 eV for Br (3%; 4 molecules; 0.01 eV in the final-state part alone). No all-electron calculation has tested the frozen core of Ir. In tests on Al, Cu or Ru, a line moved by 0.02 eV on average and 0.07 at most with the holes twice as far apart, at the same coverage (6 holes, in PBEsol); by 0.01 eV on average and 0.02 at most with a finer k-mesh (6 holes, in PBEsol); by 0.04 eV on average and 0.14 at most with a cutoff of 600 eV and exact projectors (6 holes, in r²SCAN). At the top of a tall species the holes' distance moved one by 0.11 eV. No thicker slab of a metal was tested. No shift of a surface species from a free molecule was checked against measurements, and such a one also has the error of the face's vacuum level. The lines are for this coverage, and include the field of the species in the other cells. In three PBEsol tests outside metals, a quarter of the coverage moved a line by 0.14 to 0.37 eV, or 14 to 27% of the species' change to the vacuum level. A line also depends on its structure: bonds 0.02 Å shorter moved one molecule's Hf 4f by 0.22 eV.", "substrate": {"about": "Its own lines are of a hole in a supercell of 64 atoms of the bulk crystal, at the slab's calculated lattice. The scales' crystals have lattices of their own, so even a pure metal's line can differ a little from the one that sets its scale.", "binding_energy_eV": {"Ir 4f7/2": {"r²SCAN": 60.81, "RPBE": 60.81, "PBEsol": 60.81}}, "clean_face's_work_function_eV": {"r²SCAN": 5.71, "RPBE": 5.47, "PBEsol": 5.73}, "work_function_with_the_species_in_r²SCAN_eV": 6.02}, "lines": [{"line": "Br 3d5/2", "atom": "Br1", "which_is": "Br in Br2, bonded to Br, and to Ir of the surface", "atoms_like_it_with_itself": 1, "bond_lengths_ang": {"Br": [2.49], "surface Ir": [2.45]}, "height_over_the_clean_face's_outermost_heavy_atom_ang": 1.1, "binding_energy_eV": {"r²SCAN": 68.77, "RPBE": 68.91, "PBEsol": 68.94}, "shifts": [{"from": "free Br2's Br bonded to Br", "eV": {"r²SCAN": -2.99, "RPBE": -3.01, "PBEsol": -2.8}, "initial-state_part_in_r²SCAN_eV": 0.9, "final-state_part_in_r²SCAN_eV": -3.89}], "in_r²SCAN": {"bader_charge_without_and_with_the_hole_e": [0.03, 0.23], "species'_gain_of_bader_electrons_with_the_hole": 0.93, "correction_for_the_hole's_images_already_included_eV": 0.0}}, {"line": "Br 3d5/2", "atom": "Br2", "which_is": "Br in Br2, bonded to Br", "atoms_like_it_with_itself": 1, "bond_lengths_ang": {"Br": [2.49]}, "height_over_the_clean_face's_outermost_heavy_atom_ang": 2.8, "binding_energy_eV": {"r²SCAN": 66.73, "RPBE": 66.96, "PBEsol": 66.96}, "shifts": [{"from": "free Br2's Br bonded to Br", "eV": {"r²SCAN": -5.03, "RPBE": -4.97, "PBEsol": -4.77}, "initial-state_part_in_r²SCAN_eV": -1.05, "final-state_part_in_r²SCAN_eV": -3.98}], "in_r²SCAN": {"bader_charge_without_and_with_the_hole_e": [-0.17, 0.08], "species'_gain_of_bader_electrons_with_the_hole": 0.93, "correction_for_the_hole's_images_already_included_eV": -0.02}}, {"line": "Ir 4f7/2", "atom": "Ir3", "which_is": "surface Ir bonded to 9 Ir, and to Br of the species", "atoms_like_it_with_itself": 1, "bond_lengths_ang": {"Ir": "2.70 to 2.75", "species Br": [2.45]}, "height_over_the_clean_face's_outermost_heavy_atom_ang": -1.2, "binding_energy_eV": {"r²SCAN": 60.48, "RPBE": 60.48, "PBEsol": 60.49}, "shifts": [{"from": "the substrate's own line", "eV": {"r²SCAN": -0.33, "RPBE": -0.33, "PBEsol": -0.31}, "initial-state_part_in_r²SCAN_eV": -0.39, "final-state_part_in_r²SCAN_eV": 0.06}], "in_r²SCAN": {"bader_charge_without_and_with_the_hole_e": [0.01, -0.15], "correction_for_the_hole's_images_already_included_eV": 0.0}}], "agreement_of_the_functionals": {"shifts_whose_sign_they_agree_on": 3, "shifts_whose_sign_they_disagree_on": 0, "their_mean_span": "0.16 eV, or 6% of the shifts' mean size"}, "clean_face's_top_atoms'_binding_energies_in_r²SCAN_eV": ["Ir bonded to O and 9 Ir, 1.2 Å deep: 60.71", "Ir bonded to 9 Ir, 1.3 Å deep: 60.08", "Ir bonded to 12 Ir, 3.4 Å deep: 60.88"], "structure": {"about": "In Å, with z along the outward normal. The atoms with lines are numbered, and the rest of the species and the slab's nearest atoms follow.", "cell_ang": [[10.844, 0.0, 0.0], [-5.422, 9.391, 0.0], [0.0, 0.0, 21.0]], "atoms": ["Br1 0.00 0.00 0.00", "Br2 -1.62 0.92 1.66", "Ir3 -0.61 0.35 -2.35", "Ir -1.95 1.13 -4.57", "Ir -0.61 -1.21 -4.56", "Ir 0.74 1.13 -4.56", "Ir -3.33 0.27 -2.33", "Ir -1.90 2.75 -2.33", "Ir -2.04 -1.98 -2.34", "Ir 0.69 2.76 -2.34", "Ir 0.82 -1.99 -2.32", "Ir 2.14 0.28 -2.32", "O -0.63 -2.81 -1.15", "O 2.12 1.95 -1.15", "O -3.32 1.92 -1.15"]}, "run_times": ["the ground state of a slab in VASP, in PBEsol and then RPBE and then r²SCAN (70 atoms): 1,950 s on 16 vCPUs (AMD EPYC).", "a core hole of a slab in VASP, in PBEsol and then RPBE and then r²SCAN, 3 runs (70 atoms): 1,703 to 2,790 s each on 16 vCPUs (AMD EPYC)."]}